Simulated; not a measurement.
{"formula": "Ni3P2Se8", "space_group": "P-3m1", "property": "Bader charges", "method": {"name": "r²SCAN+rVV10, with Bader's analysis of the density", "program": "our DFT code", "known_error": "In our tests on over 100 crystals, our DFT code's and VASP's mean charges of an element differed by 0.01 e in the median, and by about 0.3 e at most, in perchlorates, where our DFT code's match a calculation with all the electrons."}, "notes": ["Sites are numbered by element in the order of the structure's list, and are given only where an element's atoms differ by 0.05 e or more.", "A Bader charge is not an oxidation state: in a salt it's usually smaller, and in an alloy it also counts how the atoms share the space.", "Our own script averages the atoms' charges, and gives any maximum of the density on a bond between two like atoms of a non-metal or metalloid to those atoms."], "caution": "The crystal's structure or ground state is in some doubt; see the notes after the results.", "values": {"mean_charges_e": {"Ni": 0.44, "P": 0.51, "Se": -0.29}, "charges_of_unlike_sites_e": {"Se1": -0.35, "Se2": -0.28}, "mean_basin_volumes_Å3": {"Ni": 12.7, "P": 16.2, "Se": 28.8}}, "structure": {"cell": {"a": 7.163, "c": 6.929}, "sites": [["Ni", "3e", 0.5, 0, 0], ["P", "2d", "1/3", "2/3", 0.3543], ["Se", "2d", "1/3", "2/3", 0.6555], ["Se", "6i", 0.179, 0.821, 0.1753]], "relaxed_in": "r²SCAN+rVV10", "starting_structure": "a calculated one from the Open Quantum Materials Database"}, "ground_state": {"method": "r²SCAN+rVV10", "program": "our DFT code", "energy_above_hull_meV_per_atom": 121, "magnetic_order": "none"}, "notes_on_the_results": {"notes": ["The basins leave out 2% of the cell, where the density is under 0.001 electrons per bohr³.", "The remaining notes are on the crystal's structure and ground state.", "At its size, the gap in r²SCAN+rVV10 is typically 20 to 40% too narrow, by our tests, and can be under half the real one."]}, "run_times": {"this_property": ["Our DFT code, r²SCAN+rVV10 single point with Bader charges (13 atoms, 144 k-points): 39 s on 4 vCPUs (AMD EPYC)."]}}